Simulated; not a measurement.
{"formula": "Cu3(SeO3)2I2", "space_group": "C2/m", "property": "one free layer's structure and bands, and the energy to peel it off the crystal", "method": {"name": "r²SCAN+rVV10, with HSE06 for the gap that is marked so", "program": "dft", "known_error": "Layers with moments or a Hubbard U are all but untested against measurement, and in our tests of r²SCAN+rVV10 on others its exfoliation energies lay within the wide scatter of measurements for three crystals and 35% under the one measurement for a fourth, the gaps of 11 monolayers were on average a fifth narrower than tunnelling spectra give on a substrate (which itself narrows them), and the ionisation energies of three dichalcogenides were within 0.15 eV of the usual values on a substrate, so that with the narrow gaps their affinities came out 0.4 to 0.6 eV too large, while wide-gap BN's ionisation energy was 1.5 eV too small. Those tests were all without HSE06."}, "notes": ["The gap is called direct or indirect in the zone of the layer's magnetic cell.", "X lies along the layer's a, and Y along its b.", "The layer's other figures leave out spin–orbit coupling.", "The free layer keeps the order of spins that it has within the crystal, and no other was tried.", "The shortest contact between the crystal's layers is Se–I.", "The layer was relaxed with about 14 Å of vacuum between its images, keeping its symmetry, and wasn't tested for distortions or unstable vibrations. Its cell is converged to about 0.3% by its stress, with any steps made between relaxations in fixed cells.", "The space group and the ground state are the bulk crystal's, as are the sizes of the errors in the later notes, though their warnings about the method hold for the layer too.", "The remaining notes are on the crystal's structure and ground state.", "r²SCAN binds monovalent Cu in oxides too weakly against divalent Cu and the metal, by about 0.1 eV for each Cu atom in our test against measurement. So it makes Cu₂O unstable against CuO and Cu, though the real one is stable. r²SCAN binds monovalent Cu in halides too weakly against divalent Cu and the metal, by 0.3 to 0.5 eV for each Cu atom in our tests against measurement. So it makes the real CuCl, CuBr and CuI unstable, and halides with less Cu too stable.", "Without a U, the gap in r²SCAN+rVV10 of a compound with moments on an open d shell can be several times too narrow.", "With spin–orbit coupling a gap in r²SCAN+rVV10 is usually too narrow, so it needn't be nearer the real one than the gap without.", "r²SCAN+rVV10 can choose the wrong magnetic order, or give one to a crystal that really has none."], "caution": "Some of these results are doubtful; see the notes after them.", "structure": {"free_layer": {"layer_group_in_its_standard_setting": "c2/m11", "cell": {"a": 6.192, "b": 8.967, "gamma": 90.0}, "columns": ["element", "x", "y", "height_Å", "moment_within_its_sphere_μB"], "atoms": [["Cu", 0.0, 0.6383, -1.103, 0.57], ["Cu", 0.5, 0.1383, -1.103, -0.57], ["Cu", 0.0, 0.0, 0.0, 0.54], ["Cu", 0.5, 0.5, 0.0, -0.54], ["Cu", 0.0, 0.3617, 1.103, 0.57], ["Cu", 0.5, 0.8617, 1.103, -0.57], ["Se", 0.0, 0.2362, -1.881, 0.0], ["Se", 0.5, 0.7362, -1.881, 0.0], ["Se", 0.0, 0.7638, 1.881, 0.0], ["Se", 0.5, 0.2638, 1.881, 0.0], ["I", 0.0, 0.8037, -3.186, 0.06], ["I", 0.5, 0.3037, -3.186, -0.06], ["I", 0.0, 0.1963, 3.186, 0.06], ["I", 0.5, 0.6963, 3.186, -0.06], ["O", 0.1913, 0.1248, -1.03, -0.01], ["O", 0.3087, 0.6248, -1.03, 0.01], ["O", 0.6913, 0.6248, -1.03, 0.01], ["O", 0.8087, 0.1248, -1.03, -0.01], ["O", 0.0, 0.3902, -0.938, 0.04], ["O", 0.5, 0.8902, -0.938, -0.04], ["O", 0.0, 0.6098, 0.938, 0.04], ["O", 0.5, 0.1098, 0.938, -0.04], ["O", 0.1913, 0.8752, 1.03, -0.01], ["O", 0.3087, 0.3752, 1.03, 0.01], ["O", 0.6913, 0.3752, 1.03, 0.01], ["O", 0.8087, 0.8752, 1.03, -0.01]], "relaxed_in": "r²SCAN+rVV10"}, "bulk_crystal": {"cell": {"a": 8.999, "b": 6.193, "c": 8.89, "beta": 103.23}, "sites": [["Cu", "2a", 0, 0, 0], ["Cu", "4i", 0.3912, 0, 0.1266], ["Se", "4i", 0.1869, 0, 0.7827], ["I", "4i", 0.2712, 0, 0.3611], ["O", "4i", 0.3658, 0, 0.8902], ["O", "8j", 0.0988, 0.1913, 0.8818]], "relaxed_in": "r²SCAN+rVV10", "starting_structure": "a calculated one, made by putting other elements into a structure from the Materials Project or the Crystallography Open Database and relaxing it with the learned potential PET-OMat"}}, "values": {"exfoliation_energy_meV_per_Å2": 13.0, "exfoliation_energy_meV_per_atom": 28, "layer_band_gap_eV": 0.81, "layer_gap_is_direct": false, "layer_least_direct_gap_eV": 0.99, "layer_valence_top_at": "X", "layer_conduction_bottom_at": "Y", "layer_band_gap_hse06_eV": 2.51, "layer_band_gap_with_spin_orbit_eV": 0.73, "layer_ionisation_energy_eV": 6.45, "layer_electron_affinity_eV": 5.64, "layer_magnetic_order": "antiferromagnetic", "layer_thickness_between_outermost_nuclei_Å": 6.37, "layer_strain_when_freed_percent": {"least": -0.3, "greatest": 0.0}, "layer_spacing_in_the_crystal_Å": 8.65, "shortest_contact_between_layers_Å": 3.99}, "ground_state": {"method": "r²SCAN+rVV10", "program": "dft", "energy_above_hull_meV_per_atom": 13, "magnetic_order": "antiferromagnetic"}, "notes_on_the_results": {"notes": ["Where the edges lie is less sure than the gap, since other valleys may come close.", "In HSE06, by the DFT code, at the same positions and without spin–orbit coupling, the layer's gap is 2.51 eV. The crystal's gap in HSE06 is 2.13 eV.", "In the DFT code's r²SCAN+rVV10, the layer's gap is 0.73 eV with spin–orbit coupling and 0.81 eV without. The run with the coupling was started with the spins along the layer's normal.", "The cell given is the layer's magnetic one, with 2 times the area of its chemical cell.", "The remaining notes are on the crystal's structure and ground state.", "The ground state's band edges weren't searched for again with spin–orbit coupling, so its gap with that may be too wide."]}, "run_times": {"this_property": ["r²SCAN+rVV10 single point, 10 runs (26 atoms, spin-polarised): from 31 s to 55 s (both of those: 100 k-points) on 16 vCPUs (Intel Xeon), summing to 7.5 min.", "r²SCAN+rVV10 relaxation in a fixed cell, 4 runs (26 atoms, 20 k-points, spin-polarised, cell with vacuum): from 22 s to 91 s (both of those: 5 steps) on 16 vCPUs, summing to 3.7 min.", "r²SCAN+rVV10 single point with band energies, 7 runs (26 atoms, spin-polarised, cell with vacuum): from 31 s (12 k-points, bands at 13 k-points) to 2.6 min (20 k-points, bands at 56 k-points) on 16 vCPUs (Intel Xeon), summing to 12 min.", "HSE06 single point with band energies, 2 runs (26 atoms, spin-polarised): 64 s (18 k-points, bands at 3 k-points) and 95 s (6 k-points, bands at 4 k-points, cell with vacuum) on 32 vCPUs (Intel Xeon).", "r²SCAN+rVV10+SOC single point with band energies (26 atoms, 12 k-points, bands at 13 k-points, cell with vacuum): 1.9 min on 16 vCPUs (Intel Xeon).", "Together these used 8.0 vCPU-hours."]}}